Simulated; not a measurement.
{"formula": "Y2MgAg4Al3", "space_group": "P-4m2", "property": "electric field gradients and quadrupole couplings", "method": {"name": "r²SCAN", "program": "dft", "known_error": "In our tests on 74 crystals, 83 quadrupole couplings of various elements lay typically 10% from the measured ones, and within 25% four times in five, though small ones can be far off."}, "caution": "Some of these results are doubtful; see the notes after them.", "values": {"sites": null}, "structure": {"cell": {"a": 4.298, "c": 11.047}, "sites": [["Y", "2g", 0, 0.5, 0.2596], ["Mg", "1a", 0, 0, 0], ["Ag", "1c", 0.5, 0.5, 0.5], ["Ag", "1d", 0, 0, 0.5], ["Ag", "2g", 0, 0.5, 0.8571], ["Al", "1b", 0.5, 0.5, 0], ["Al", "2g", 0, 0.5, 0.6316]], "relaxed_in": "r²SCAN", "starting_structure": "a calculated one from the Alexandria database"}, "ground_state": {"method": "r²SCAN", "program": "dft", "energy_above_hull_meV_per_atom": 98, "magnetic_order": "none"}, "notes_on_the_results": {"notes": ["The gradients are for atoms at rest. Vzz is the tensor's principal value of largest size, in 10²¹ V/m², and η its asymmetry. C_Q is the size of eQVzz/h, for ²⁷Al, which has spin 5/2 and Q = +146.6 mb (Stone, IAEA, INDC(NDS)-0833, 2021). A site's number counts its element's sites in the structure's order. None is given as a value, since a gradient at Al didn't settle.", "The gradient at Al1 didn't settle, since its Vzz of about −0.17 changes by 0.05 on a coarser mesh of k-points.", "At Al2, Vzz = −0.24 at right angles to c and η = 0.83, so ²⁷Al has C_Q = 0.855 MHz and its highest NQR line at 0.233 MHz. A coarser mesh of k-points changes it by 12%.", "By Löwdin's projections, Al2's p orbital along the axis of Vzz holds 0.95 electrons, and the two across it 0.92 each on average. These counts move charge from anions to cations, so they compare only between sites with like neighbours, and to about 0.03 electron. In our tests an imbalance of under 0.2 electron followed the gradient poorly.", "Vzz at other sites: Y +3.52, Mg −0.22, Ag1 −3.03, Ag2 −2.40, Ag3 −3.31 (with η = 0.98, so of unsure sign).", "At another element's site that isn't called unsure, a coarser mesh of k-points may change the gradient by up to a quarter, or by 0.04 × 10²¹ V/m² where it is small."]}, "run_times": {"this_property": ["r²SCAN single point with electric field gradients, 2 runs (10 atoms): 14 s (968 k-points) and 20 s (1,960 k-points) on 16 vCPUs (AMD EPYC).", "r²SCAN single point (10 atoms, 432 k-points): 55 s on 4 vCPUs (Intel Xeon).", "Together these used 13 vCPU-minutes."]}}